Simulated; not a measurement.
{"formula": "YIn2Sn", "space_group": "P4/mmm", "property": "Bader charges", "method": {"name": "r²SCAN, with Bader's analysis of the density", "program": "our DFT code", "known_error": "In our tests on over 100 crystals, our DFT code's and VASP's mean charges of an element differed by 0.01 e in the median, and by about 0.3 e at most, in perchlorates, where our DFT code's match a calculation with all the electrons."}, "notes": ["A Bader charge is not an oxidation state: in a salt it's usually smaller, and in an alloy it also counts how the atoms share the space.", "Our own script averages the atoms' charges, and gives any maximum of the density on a bond between two like atoms of a non-metal or metalloid to those atoms.", "Electrons between the atoms, as in an electride, count as an atom's unless the density has a maximum there.", "The values leave out spin–orbit coupling.", "The remaining notes are on the crystal's structure and ground state.", "r²SCAN puts grey tin, the reference for Sn, about 0.1 eV per atom too far below white tin, the metal (against the real difference in Mehl et al., arXiv:2010.07168). So a metal's formation energy can be about 0.1 eV too high for each Sn atom, as our fit to measured intermetallics also finds, with a wide scatter. That changes its energy above the hull only where elemental Sn is a competing phase."], "structure": {"cell": {"a": 4.554, "c": 4.832}, "sites": [["Y", "1a", 0, 0, 0], ["In", "2e", 0, 0.5, 0.5], ["Sn", "1c", 0.5, 0.5, 0]], "relaxed_in": "r²SCAN", "starting_structure": "a calculated one, made by putting other elements into a structure from the Materials Project or the Crystallography Open Database and relaxing it with the learned potential PET-OMat"}, "values": {"mean_charges_e": {"Y": 1.51, "In": -0.38, "Sn": -0.76}, "mean_basin_volumes_Å3": {"Y": 17.2, "In": 26.5, "Sn": 30.0}}, "ground_state": {"method": "r²SCAN", "program": "our DFT code", "energy_above_hull_meV_per_atom": 13, "magnetic_order": "none"}, "run_times": {"this_property": ["Our DFT code, r²SCAN single point with Bader charges (4 atoms, 2,178 k-points): 17 s on 4 vCPUs (AMD EPYC)."]}}